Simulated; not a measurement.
{"formula": "CaZnOSe", "space_group": "P6_3mc", "property": "Pockels effect", "method": {"name": "r²SCAN perturbation theory for χ⁽²⁾, the Raman tensors, the Born charges and the vibrations at Γ, in a clamped cell at 0 K and at low optical frequency", "program": "The DFT code, with our own scripts for combining those by Veithen, Gonze and Ghosez's formula", "known_error": "In our tests on ten bulk crystals with gaps over 1.5 eV in r²SCAN, a main entry was typically 16% from the measured one and 0.6 to 1.3 times it, but three or four times off against films of AlN and GaN, and other entries were rougher."}, "notes": ["r is in Voigt's notation, with x along a and z along c. Symmetry gives the entries that aren't listed, and all change sign in the inverted crystal.", "Each largest value is over all polarisations of the light and directions of the field. The field's sense, which isn't given, is the one that makes r positive, and its parts' signs follow that.", "A field E changes the refractive index n by −n³rE/2.", "r²SCAN can make the gap of an oxide of Zn far too narrow and the electrons' response too large, as in our tests it made ZnO's d₃₃ three times what Zu et al. (arXiv:2304.14532) measured.", "The remaining notes are on the crystal's structure and ground state.", "The gap in r²SCAN is typically 20 to 30% too narrow, by our tests."], "values": {"largest_r_pm_per_V": 2.91, "largest_n3r_pm_per_V": 26.1, "largest_n3r_over_the_permittivity_along_the_field_pm_per_V": 2.3, "of_the_largest_r": {"light_polarised": "along c", "field": "along c", "electrons_part_pm_per_V": 1.38, "ions_part_pm_per_V": 1.53, "clamped_permittivity_along_the_field": 11.4, "vibrations_that_give_most": [{"frequency_cm-1": 151, "part_pm_per_V": 2.5, "kinetic_energy": "52% on Ca and 46% on Se"}, {"frequency_cm-1": 526, "part_pm_per_V": -0.52, "kinetic_energy": "87% on O and 12% on Zn"}, {"frequency_cm-1": 227, "part_pm_per_V": -0.45, "kinetic_energy": "52% on Zn, 28% on Ca and 14% on Se"}]}, "r_pm_per_V": {"r33": 2.91, "r51": 0.97, "r13": 0.86}, "electrons_parts_pm_per_V": {"r33": 1.38, "r51": 0.39, "r13": 0.32}, "ions_parts_pm_per_V": {"r33": 1.53, "r51": 0.58, "r13": 0.54}, "refractive_indices_for_light_polarised": {"across c": 2.276, "along c": 2.078}}, "structure": {"cell": {"a": 3.862, "c": 11.58}, "sites": [["Ca", "2b", "1/3", "2/3", 0], ["Zn", "2a", 0, 0, 0.2161], ["O", "2a", 0, 0, 0.0522], ["Se", "2b", "1/3", "2/3", 0.3035]], "relaxed_in": "r²SCAN", "starting_structure": "a calculated one, made by putting other elements into a structure from the Materials Project or the Crystallography Open Database and relaxing it with the learned potential PET-OMat"}, "ground_state": {"method": "r²SCAN", "program": "dft", "energy_above_hull_meV_per_atom": 24, "magnetic_order": "none"}, "notes_on_the_results": {"notes": ["The electrons' response keeps r²SCAN's own gap, which is about 2.7 eV on its k-mesh, though a mesh can miss the band edges. The cell is clamped, as above its acoustic resonances, so the part that a piezoelectric strain adds is left out.", "The product n³r is largest for about the same light and field as r.", "The ratio of n³r to the clamped permittivity along the field is largest for about the same light and field as r."]}, "run_times": {"this_property": ["r²SCAN DFPT Raman tensors and χ⁽²⁾ with their ground state (8 atoms, 72 k-points, 484-point k-mesh for the density and further k-points of its own for the field's response): 95 s on 16 vCPUs (AMD EPYC).", "r²SCAN DFPT Γ-point phonons, permittivity and Born charges with their ground state (8 atoms, 147 k-points, further k-points of its own for the field's response): 30 s on 16 vCPUs (AMD EPYC).", "Together these used 33 vCPU-minutes."]}}